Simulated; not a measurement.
{"formula": "Y2CuGe3", "space_group": "Pmm2", "property": "Bader charges", "method": {"name": "r²SCAN, with Bader's analysis of the density", "program": "our DFT code", "known_error": "In our tests on over 100 crystals, our DFT code's and VASP's mean charges of an element differed by 0.01 e in the median, and by about 0.3 e at most, in perchlorates, where our DFT code's match a calculation with all the electrons."}, "notes": ["A Bader charge is not an oxidation state: in a salt it's usually smaller, and in an alloy it also counts how the atoms share the space.", "Our own script averages the atoms' charges, and gives any maximum of the density on a bond between two like atoms of a non-metal or metalloid to those atoms.", "Electrons between the atoms, as in an electride, count as an atom's unless the density has a maximum there."], "values": {"mean_charges_e": {"Y": 1.66, "Cu": -0.62, "Ge": -0.9}, "mean_basin_volumes_Å3": {"Y": 16.3, "Cu": 18.1, "Ge": 23.1}}, "structure": {"cell": {"a": 4.065, "b": 4.197, "c": 7.027}, "sites": [["Y", "1a", 0, 0, 0], ["Y", "1b", 0, 0.5, 0.4946], ["Cu", "1c", 0.5, 0, 0.6736], ["Ge", "1c", 0.5, 0, 0.3446], ["Ge", "1d", 0.5, 0.5, 0.1612], ["Ge", "1d", 0.5, 0.5, 0.814]], "relaxed_in": "r²SCAN", "starting_structure": "a calculated one from the Alexandria database"}, "ground_state": {"method": "r²SCAN", "program": "our DFT code", "energy_above_hull_meV_per_atom": 48, "magnetic_order": "none"}, "notes_on_the_results": {"notes": ["The remaining notes are on the crystal's structure and ground state.", "Another structure of this formula, one from Alexandria in space group Fmmm, lies 31 meV per atom below the crystal."]}, "run_times": {"this_property": ["Our DFT code, r²SCAN single point with Bader charges (6 atoms, 720 k-points): 64 s on 4 vCPUs (Intel Xeon)."]}}